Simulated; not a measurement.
{"fragment": "N", "formula": "N", "covered_by": "CN*, 6 in the cell, or 5.3 a nm²", "face": "Mo(110)", "about": "Part of a network of reactions for the thermal atomic layer deposition of Mo on itself. The slab was cut from the crystal at rev-vdW-DF2's lattice (a = 3.149 Å), and is 6.7 Å thick, with its lowest 50% of atoms held. In rev-vdW-DF2's tests of this slab with Cl, CO and an adatom, a finer k-mesh than the energies' moved an energy of adsorption by up to 0.03 eV (1.5%), a wider cell (where the site was the same) by 0.02 eV (0.8%), and more held layers by 0.02 eV (0.9%), where the percentages are of those energies' mean size. ", "method": "Plane-wave PAW DFT in our DFT code. rev-vdW-DF2 made the structures and vibrations, from starts that learned potentials proposed, and r²SCAN+rVV10, optB88-vdW and RPBE are single points on those structures. optB88-vdW is close kin to rev-vdW-DF2, so their agreement shows little. RPBE has no dispersion, so it binds large fragments too weakly, to the slab and to each other. A star marks what is adsorbed. Energies are electronic, with no zero-point energy unless they say so. PET-MAD ran with D3 dispersion. The slab is Mo64, with its lowest 32 atoms held, in a cell of 1.12 nm² by 22.5 Å, with a dipole correction. Its k-mesh is 2×2 shifted for structures and 3×3 for energies, which are extrapolated from a Gaussian smearing of 0.2 eV. Each energy had a search for lower electronic states. rev-vdW-DF2's also tested for a magnet, and the other methods have spin only where it found one. In a bond or a structure the slab's atoms are marked (s) and the layer's (l), and z is from the slab's highest atom under the layer alone. Atoms count as bonded within 1.22 times the sum of their covalent radii plus 0.1 Å, and hollows of different stacking aren't told apart. Wavenumbers are with the slab held still, so by the reduced mass the stretch of a bond to one of its atoms is too low, by up to about half where that atom is much the lighter. The layer is held still too, so the stretch of a heavy atom's bond to one of its light atoms can be several times too low. The layer's copies are spectators, and whatever the equation names is added to them. Every structure has that same count, which stay whole on the slab but are arranged anew, and its energy is taken against the layer alone, as its own search arranged it, which needn't be the lowest way. What is added can squeeze the spectators into the rest of a small cell, which can cost more than on a wide face at this coverage. Only a metal atom that is added, bare or in a complex, may bond to spectators, and not if one of its ligands is their like. Any other bond to one counts as another species, and so as another step. Whether such a layer would form, or last at a process's temperature, isn't tested here.", "the_layer_alone_in_rev-vdW-DF2": {"copies_by_their_bonds": {"C to 3 Mo; N to 3 Mo": 6}}, "known_errors": ["Against 9 binding energies of H, O and small molecules on Ru, Rh and Ir, derived from measurements, the mean absolute error was 0.33 eV (29% of the mean size) in rev-vdW-DF2, 0.49 (43%) in r²SCAN+rVV10, 0.33 (29%) in optB88-vdW and 0.29 (25%) in RPBE. In rev-vdW-DF2, all of them were too strong. RPBE's error is mostly that of NH₃ and two alkanes, which it binds too weakly or not at all. In rev-vdW-DF2, 7 differences between them of over 0.2 eV (0.61 on average) were 25% off, and 100% had the right sign. So rev-vdW-DF2 missed our pass mark (0.2 eV and 25%, with differences under 50% off and 85% right in sign). Trends between faces are barely tested. No measured case had a halogen, a precursor or a large ligand, or was on Mo or a compound.", "That check is of clean faces. Among spectators only two values were checked, water's binding among O on Ru and CO's barrier to burning among O on Rh (with 0.44 of a layer, against the measured 0.5), and the mean absolute error was 0.18 eV (20% of the mean size) in rev-vdW-DF2, 0.33 (37%) in r²SCAN+rVV10, 0.18 (21%) in optB88-vdW and 0.27 (30%) in RPBE. These are too few for a pass.", "A lower arrangement may exist. A fragment that is no step's reactant has seldom had such a start.", "Of 161 random states and tops on covered faces, a search twice as long from another seed found one lower by over 0.1 eV for 29 (18%), by 1.12 eV at most, and only a higher one for 25. It found one for 1 of the 2 that had none.", "In 14 random cases with no spin in the narrower cells, VASP's r²SCAN+rVV10 gave the saddles' heights over their two ends within 0.008 eV of this program's on average (1.0% of their mean size), and 0.04 eV at worst."], "search": "The learned potential PET-MAD relaxed 56 starts, and then 32 changes to the lowest. Another learned potential relaxed the lowest again. DFT relaxed 5 of the proposed structures.", "reaction": "NH3(g) → N* + 1.5 H2(g)", "its_energy_eV": {"covered": {"rev-vdW-DF2": -0.54, "r²SCAN+rVV10": -0.48, "optB88-vdW": -0.54, "RPBE": -0.05, "range": "0.49 eV, 122% of their mean size (0.06 eV without RPBE)", "signs": "agree"}, "clean": {"rev-vdW-DF2": -0.95, "r²SCAN+rVV10": -0.95, "optB88-vdW": -1.01, "RPBE": -0.59}}, "rise_from_the_clean_face_eV": {"rev-vdW-DF2": 0.4, "r²SCAN+rVV10": 0.48, "optB88-vdW": 0.47, "RPBE": 0.54, "range": "0.14 eV, 30% of their mean size (0.08 eV without RPBE)", "signs": "agree"}, "in_rev-vdW-DF2": {"bonded": "N to 4 Mo", "bonded_on_the_clean_face": "N to 3 Mo", "bonds_to_the_slab_Å": {"N1–Mo(s)": [1.98, 2.04, 2.15, 2.17]}, "bader_charge_e": -1.27, "work_function_eV": {"the_layer_alone": 5.18, "with_it": 5.34}, "wavenumbers_cm-1": "349 419 539", "to_the_nearest_spectators_Å": ["N1–C(l) 3.37", "N1–C(l) 3.68", "N1–C(l) 3.70"], "structure_Å": "N1 0.00 0.00 0.69; Mo(s) 1.64 -1.15 -0.08; Mo(s) 1.02 1.47 -0.28; Mo(s) -1.02 -1.40 -0.27; Mo(s) -1.65 1.19 -0.09; C(l) 1.34 3.04 1.23; C(l) 3.01 -2.08 1.12; C(l) -2.98 2.14 1.12"}, "run_times": ["a search for a fragment's layers with the learned potential PET-MAD (82 atoms): 533 s on 16 vCPUs (AMD EPYC).", "anneals by molecular dynamics, and relaxations with a learned potential, and not DFT (76 atoms): 77 s on one shared H100.", "relaxations with a learned potential, and not DFT, 2 runs (76 to 77 atoms): 1 s each on one shared H100.", "rev-vdW-DF2 relaxation of a slab in our DFT code, 10 runs (76 to 77 atoms): 42 to 342 s each on 16 vCPUs (AMD EPYC, Intel Xeon).", "rev-vdW-DF2 single point on a slab in our DFT code, with a search for lower electronic states, 3 runs (76 to 77 atoms): 28 to 287 s each on 16 vCPUs (AMD EPYC).", "a search for a fragment's poses with the learned potential PET-MAD (65 atoms): 31 s on 16 vCPUs (AMD EPYC).", "a search for a fragment's poses among spectators with the learned potential PET-MAD (77 atoms): 203 s on 16 vCPUs (Intel Xeon).", "r²SCAN+rVV10 single point on a slab in our DFT code, with a search for lower electronic states, 2 runs (76 to 77 atoms): 108 to 266 s each on 16 vCPUs (AMD EPYC, Intel Xeon).", "optB88-vdW single point on a slab in our DFT code, with a search for lower electronic states, 2 runs (76 to 77 atoms): 45 to 89 s each on 16 vCPUs (AMD EPYC, Intel Xeon).", "RPBE single point on a slab in our DFT code, with a search for lower electronic states, 2 runs (76 to 77 atoms): 32 to 36 s each on 16 vCPUs (AMD EPYC).", "rev-vdW-DF2 force constants of an adsorbate by finite differences in our DFT code (77 atoms): 78 s on 16 vCPUs (AMD EPYC)."]}